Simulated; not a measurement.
{"formula": "TiFe2Pd9", "space_group": "P4/mmm", "property": "band gap", "method": {"name": "HSE06, without phonons or spin–orbit coupling", "program": "dft", "known_error": "In our tests HSE06 closed several narrow gaps, of up to 0.3 eV, and an optical one of 0.75 eV. A zero can also be false where the real crystal has a lower symmetry."}, "notes": ["The remaining notes are on the crystal's structure and ground state.", "r²SCAN puts the magnetic metals Cr, Fe and Co too low in energy beside many of their compounds, so one that has been made can seem unstable, most of all where that element is among its competing phases.", "r²SCAN can give a metal moments that are too large, or that the real one lacks, and can choose the wrong order."], "structure": {"cell": {"a": 3.872, "c": 11.632}, "sites": [["Ti", "1a", 0, 0, 0], ["Fe", "2g", 0, 0, 0.3362], ["Pd", "1c", 0.5, 0.5, 0], ["Pd", "2e", 0, 0.5, 0.5], ["Pd", "2h", 0.5, 0.5, 0.3332], ["Pd", "4i", 0, 0.5, 0.1668]], "relaxed_in": "r²SCAN", "starting_structure": "a calculated one from the Alexandria database"}, "values": {"band_gap_eV": 0.0}, "ground_state": {"method": "r²SCAN", "program": "dft", "energy_above_hull_meV_per_atom": 7, "band_gap_eV": 0.0, "magnetic_order": "ferromagnetic"}, "notes_on_the_results": {"notes": ["Neither spin has a gap at the Fermi level in HSE06."]}, "run_times": {"this_property": ["HSE06 single point with band energies (12 atoms, 147 k-points, bands at 12 k-points, spin-polarised): 98 s on 16 vCPUs (AMD EPYC).", "HSE06 single point (12 atoms, 147 k-points, spin-polarised): 84 s on 16 vCPUs (AMD EPYC).", "Together these used 49 vCPU-minutes."]}}